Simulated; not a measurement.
{"formula": "K2CaPaSe4", "space_group": "P2/m", "property": "electric field gradients and quadrupole couplings", "method": {"name": "r²SCAN+rVV10", "program": "dft", "known_error": "In our tests on 74 crystals, none a known magnet or with a U, 83 quadrupole couplings lay typically 10% from the measured ones, but small ones can be far off, and in four salts with nearly degenerate d orbitals Fe's Mössbauer splittings were mostly 1.6 to 3 times too large."}, "notes": ["The gradients are for atoms at rest. Vzz is the tensor's principal value of largest size. A coupling is the size of eQVzz/h, for the isotope's tabulated quadrupole moment Q (Stone, IAEA, INDC(NDS)-0833, 2021). A site's number counts its element's sites in the structure's order.", "Spin–orbit coupling is left out, which can move the gradients at and beside Pa. In our tests it moved some heavy elements' by next to nothing, and Bi's in Bi₂Se₃ by over half.", "The gradients are those of the magnetic state, whose order, uneven filling of the orbitals or slight distortion can give a site a gradient or an asymmetry that the structure's symmetry forbids. Where it makes a site's atoms differ, the largest is given. An NQR line leaves out the hyperfine field of that order, which would split it.", "The remaining notes are on the crystal's structure and ground state.", "Few compounds of Pa have been made, so a missing competing phase is likelier than usual.", "A partly filled 5f shell has several states in r²SCAN, and a calculation can end in one that is up to 0.1 eV per atom above the lowest, with another gap and another ranking of the magnetic orders.", "r²SCAN puts the filled 5f levels of protactinium too high and the empty ones too low, so the real gap may be much wider than r²SCAN's.", "With spin–orbit coupling a gap in r²SCAN+rVV10 is usually too narrow, so it needn't be nearer the real one than the gap without.", "r²SCAN+rVV10 can choose the wrong magnetic order, or give one to a crystal that really has none."], "caution": "Some of these results are doubtful; see the notes after them.", "structure": {"cell": {"a": 7.356, "b": 4.294, "c": 7.917, "beta": 108.06}, "sites": [["K", "1a", 0, 0, 0], ["K", "1e", 0.5, 0.5, 0], ["Ca", "1f", 0, 0.5, 0.5], ["Pa", "1g", 0.5, 0, 0.5], ["Se", "2m", 0.2482, 0, 0.7087], ["Se", "2n", 0.2715, 0.5, 0.2897]], "relaxed_in": "r²SCAN+rVV10", "starting_structure": "a calculated one from the Alexandria database"}, "values": {"sites": {"K1": {"Vzz_1e21_V_per_m2": -1.14, "asymmetry": 0.37, "Vzz_axis": "at 52° to its shortest bond (to Se)", "isotope": "39K", "quadrupole_coupling_size_MHz": 1.66, "highest_NQR_line_MHz": 0.846}, "K2": {"Vzz_1e21_V_per_m2": -1.43, "asymmetry": 0.4, "Vzz_axis": "at 47° to its shortest bond (to Se)", "isotope": "39K", "quadrupole_coupling_size_MHz": 2.09, "highest_NQR_line_MHz": 1.07}, "Ca": {"Vzz_1e21_V_per_m2": 0.88, "asymmetry": 0.03, "isotope": "43Ca", "quadrupole_coupling_size_MHz": 0.871, "highest_NQR_line_MHz": 0.187}, "Pa": {"Vzz_1e21_V_per_m2": null}, "Se1": {"Vzz_1e21_V_per_m2": 1.01, "asymmetry": 0.09}, "Se2": {"Vzz_1e21_V_per_m2": -2.43, "asymmetry": 0.1}}}, "ground_state": {"method": "r²SCAN+rVV10", "program": "dft", "energy_above_hull_meV_per_atom": 3, "magnetic_order": "antiferromagnetic"}, "notes_on_the_results": {"notes": ["In 10²¹ V/m², Vzz comes out as −15.7 (asymmetry 0.84) at Pa. That isn't given as a value, since the f shell may be partly filled, and this calculation can't be relied on for which of its orbitals are filled.", "Where the asymmetry is near 1, Vzz's sign and axis say little.", "The remaining notes are on the crystal's structure and ground state.", "The ground state's moments on protactinium are the spins alone, without the orbital moments that spin–orbit coupling brings. The real moments on protactinium, and their order, may be quite different, or they may vanish."]}, "run_times": {"this_property": ["r²SCAN+rVV10 single point with electric field gradients (16 atoms, 90 k-points, spin-polarised): 52 s on 16 vCPUs (Intel Xeon)."]}}